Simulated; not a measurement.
{"formula": "CH5FO4PSc", "space_group": "P2_12_12_1", "property": "large polarons", "method": {"name": "r²SCAN+rVV10, by Fröhlich's model and Feynman's solution of it, from the band masses, the Born charges and the vibrations at Γ, with the response to a field in r²SCAN", "program": "dft", "known_error": "In our tests on six simple semiconductors and halides, the electrons' coupling lay within 20% of the value that follows from measurements in five (listed by Devreese, arXiv:cond-mat/0004497) and was half of it in CuCl (whose measured phonon we took from memory), and holes, edges of d or f bands and compounds of Pb, Bi or Po weren't tested."}, "notes": ["Masses are in electron masses, at the polar phonons' energy from each band edge, and α is the Fröhlich coupling. The model leaves out short-range forces, which can trap a carrier whatever its α.", "The remaining notes are on the crystal's structure and ground state.", "The gap in r²SCAN+rVV10 is typically 20 to 30% too narrow, by our tests."], "caution": "Some of these results are doubtful; see the notes after them.", "structure": {"cell": {"a": 7.41, "b": 8.061, "c": 8.557}, "sites": [["Sc", "4a", 0.1358, 0.2427, 0.482], ["H", "4a", 0.0311, 0.0176, 0.2425], ["H", "4a", 0.0548, 0.1864, 0.9329], ["H", "4a", 0.1823, 0.3161, 0.0606], ["H", "4a", 0.2131, 0.7789, 0.3965], ["H", "4a", 0.2413, 0.0343, 0.2175], ["C", "4a", 0.1628, 0.2782, 0.9393], ["P", "4a", 0.1098, 0.4554, 0.8235], ["O", "4a", 0.0631, 0.0356, 0.611], ["O", "4a", 0.0733, 0.4036, 0.6549], ["O", "4a", 0.1383, 0.0752, 0.2789], ["O", "4a", 0.2293, 0.4243, 0.3329], ["F", "4a", 0.121, 0.7819, 0.0873]], "relaxed_in": "r²SCAN+rVV10", "starting_structure": "a measured one from the Crystallography Open Database"}, "values": {"electron_frohlich_coupling": null, "electron_polaron_binding_meV": null, "electron_polaron_mass_m_e": null, "hole_frohlich_coupling": 7.75, "hole_polaron_binding_meV": null, "hole_polaron_mass_m_e": null, "mean_longitudinal_polar_phonon_meV": 66}, "ground_state": {"method": "r²SCAN+rVV10", "program": "dft", "energy_above_hull_meV_per_atom": 32, "magnetic_order": "none"}, "notes_on_the_results": {"notes": ["ε∞ is 2.62 and ε₀ is 6.41, and 1/ε∞ − 1/ε₀, as a mean over directions, is 0.224. The longitudinal polar modes that screen most lie between 22 and 142 meV. One mean stands for them only roughly.", "Electrons, at Γ: their bands are flat in some direction, so they have no mass, and the model doesn't apply.", "Holes, at Γ: the conductivity mass is 4.5, and α uses ⟨√m⟩² = 5.0. Summed over the polar modes, α is 7.75, and with a mean phonon of 66 meV the length √(ħ/2mω) is 3.4 Å. The polaron is bound by 608 meV, and its mass is 210. With the band's anisotropy, the coupling is taken to add to the polaron's mass as α = 8.55 would in a round band. By direction and band, the masses run from about 2.3 to 7.4 or more, so one mass stands for them only roughly. The polaron's binding and mass count as no value, since so strongly coupled a carrier may well trap itself and hop, which a large polaron's model doesn't describe."]}, "run_times": {"this_property": ["r²SCAN+rVV10 finite-difference Γ-point phonons with their ground state (52 atoms, 3×3×3 k-mesh): 17 min on 16 vCPUs (Intel Xeon).", "r²SCAN DFPT permittivity and Born charges with their ground state (52 atoms, 3×3×3 k-mesh, further k-points of its own for the field's response): 43 s on 16 vCPUs (Intel Xeon).", "r²SCAN+rVV10 single point with band energies (52 atoms, 3×3×3 k-mesh, bands at 56 k-points): 73 s on 16 vCPUs (Intel Xeon).", "Together these used 5.0 vCPU-hours."]}}